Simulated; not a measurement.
{"formula": "AgPd(BF4)F2", "space_group": "P1", "property": "relaxed structure and formation energy", "method": {"name": "r²SCAN", "program": "dft", "known_error": "On oxides and halides in our tests, it missed measured formation enthalpies by 0.07 eV per atom and volumes by 1% on average. Its competing phases and elements may have used one too. Put on one zero, their energies agreed within 0.13 meV per atom in nine of ten, but about one magnetic run in fifty ended in another state."}, "notes": ["The hull is built from a list of measured and predicted phases of these elements, in the same method. Most of those were relaxed by a learned potential and then loosely by DFT, which in a few left the potential's cell as it was.", "In our tests the cohesive energies of 22 transition metals missed by 0.4 eV per atom on average, and a compound carries its elements' errors in proportion.", "A label such as F1 counts that element's sites, in the structure's order.", "Our list of phases has no other structure of this formula, so none was compared.", "r²SCAN puts Cu's and Ag's filled d levels too high, so such a compound's gap is typically 1 to 2 eV too narrow, and can close."], "caution": "Some of these results are doubtful; see the notes after them.", "structure": {"cell": {"a": 4.381, "b": 4.688, "c": 6.905, "alpha": 87.29, "beta": 93.88, "gamma": 62.57}, "sites": [["Ag", "1a", 0, 0, 0], ["Pd", "1a", 0.5216, 0.1862, 0.3674], ["B", "1a", 0.6114, 0.6376, 0.6684], ["F", "1a", 0.2911, 0.8896, 0.6847], ["F", "1a", 0.2825, 0.6218, 0.2553], ["F", "1a", 0.4837, 0.0568, 0.1065], ["F", "1a", 0.5786, 0.3498, 0.6366], ["F", "1a", 0.7556, 0.7083, 0.5055], ["F", "1a", 0.8362, 0.5664, 0.8345]], "relaxed_in": "r²SCAN", "before_relaxation": {"source": "a calculated one from the Alexandria database", "space_group": "P1", "cell": {"a": 4.631, "b": 4.93, "c": 6.766, "alpha": 82.93, "beta": 88.43, "gamma": 64.9}, "sites": [["Ag", "1a", 0, 0, 0], ["Pd", "1a", 0.5088, 0.167, 0.3308], ["B", "1a", 0.5824, 0.5983, 0.6399], ["F", "1a", 0.2776, 0.8131, 0.669], ["F", "1a", 0.2902, 0.5814, 0.2084], ["F", "1a", 0.4737, 0.0425, 0.0686], ["F", "1a", 0.57, 0.3183, 0.5989], ["F", "1a", 0.7177, 0.7054, 0.4695], ["F", "1a", 0.7866, 0.522, 0.8053]]}}, "values": {"formation_energy_eV_per_atom": -2.035, "energy_above_hull_meV_per_atom": 115, "cohesive_energy_eV_per_atom": 4.08, "band_gap_eV": 1.45, "gap_is_direct": false, "least_direct_gap_eV": 1.47, "density_g_per_cm3": 4.5, "volume_Å3_per_atom": 13.9, "magnetic_order": "none", "dimensions_of_bonding": 3, "is_polar": true, "nearest_neighbours_Å": {"B–F": 1.37, "Pd–F": 1.91, "Ag–F": 2.27}, "neighbours": {"Ag": "6 F at 2.27 to 2.72 Å [1 more F at 2.93 Å]", "Pd": "4 F at 1.91 to 2.13 Å [PdF₄ square, uneven bonds, angles 87 to 95°]", "B": "4 F at 1.37 to 1.45 Å", "F1": "1 B at 1.37 Å and 1 Ag at 2.55 Å (B–F–Ag 124°)", "F2": "1 Pd at 1.91 Å and 1 Ag at 2.27 Å (Pd–F–Ag 152°)", "F3": "1 Pd at 1.95 Å and 2 Ag at 2.33 Å", "F4 and F5": "1 B at 1.42 to 1.45 Å and 1 Pd at 2.09 to 2.13 Å (B–F–Pd 119 to 126°)", "F6": "1 B at 1.38 Å and 2 Ag at 2.59 and 2.72 Å"}, "shortest_distances_of_other_pairs_Å": {"Ag–Pd": 3.29}, "lowest_mixture_of_other_formulas": [{"formula": "AgBF4", "space_group": "Pnma", "share_of_atoms": 0.667, "formation_energy_eV_per_atom": -2.519, "structure_is_from": "the Materials Project"}, {"formula": "PdF2", "space_group": "Pa-3", "share_of_atoms": 0.333, "formation_energy_eV_per_atom": -1.412, "structure_is_from": "the Materials Project"}], "energy_above_that_mixture_meV_per_atom": 115}, "notes_on_the_results": {"notes": ["DFT reaches this structure both by itself and after a learned potential has taken the relaxation's first steps. No distortion of lower symmetry was looked for, except any that an order of spins or orbitals brings, so the crystal may be unstable against one.", "The crystal's relaxation moved far from the starting structure.", "Through its 6 F, Ag shares corners with 4 Ag (Ag–F–Ag 124 to 140°), 3 Pd and 3 B. Through its 4 F, Pd shares corners with 3 Ag and 2 B. Through its 4 F, B shares corners with 3 Ag and 2 Pd.", "The formation energy is relative to fcc Ag, fcc Pd (ferromagnetic in r²SCAN, unlike the real metal; the moments lower that metal by about 10 meV per Pd atom), α-rhombohedral B and F₂ molecules.", "The PdF₂ in the mixture lies 2 meV per atom below its usual form, which is in space group P4_2/mnm (COD 2310524).", "No moments survive from a start with parallel spins.", "The band gap is indirect, from a point near k = (0.37, 0.6, 0.23) to the zone-boundary point k = (0, 0.5, 0.5). The least direct gap lies at a point near k = (0.33, 0.58, 0.21). Here k is in the reciprocal axes of the conventional cell."]}, "run_times": {"relaxation_and_ground_state": ["The learned potential PET-MAD, first guess at the structure, which DFT may not use (9 atoms): 16 s on 4 vCPUs (AMD EPYC).", "r²SCAN single point, 2 runs (9 atoms, 75 k-points, spin-polarised): 19 to 29 s each on 4 vCPUs (AMD EPYC).", "r²SCAN relaxation, 2 runs (9 atoms): 13 s (75 k-points, 10 steps) and 17 s (336 k-points, 2 steps) on 16 vCPUs (AMD EPYC).", "r²SCAN relaxation, 2 runs (9 atoms): 23 s (48 k-points, 9 steps) and 25 s (60 k-points, 6 steps) on 4 vCPUs (AMD EPYC).", "r²SCAN single point with band energies (9 atoms, 80 k-points, bands at 266 k-points): 12 s on 16 vCPUs (AMD EPYC).", "r²SCAN single point with band energies, 2 runs (9 atoms, 80 k-points): 13 s (bands at 15 k-points) and 25 s (bands at 67 k-points) on 4 vCPUs (AMD EPYC).", "Together these used 21 vCPU-minutes."]}}